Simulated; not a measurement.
{"formula": "CuAlS2", "space_group": "I-42d", "property": "pair of antisites", "of": {"defect": "Al and Cu on each other's sites", "charge": 0}, "method": {"name": "r²SCAN supercell, relaxed in a fixed cell", "program": "dft", "known_error": "It wasn't checked against measurement; in seven tests a larger cell changed it by up to 0.34 eV, and may change it by more where the two atoms aren't neighbours or leave their sites."}, "notes": ["Two nearby atoms of unlike elements, from among Al and Cu, were exchanged in a supercell of 64 atoms that repeats every 10.6 Å, and all atoms were relaxed in the fixed cell.", "Only the neutral defect was calculated, though in a crystal with a gap a charged one may cost less.", "The remaining notes are on the crystal's structure and ground state.", "r²SCAN puts Cu's and Ag's filled d levels too high, so such a compound's gap is typically 0.6 to 1.1 eV too narrow, and can close."], "structure": {"cell": {"a": 5.294, "c": 10.478}, "sites": [["Cu", "4a", 0, 0, 0], ["Al", "4b", 0, 0, 0.5], ["S", "8d", 0.2568, 0.25, 0.125]], "relaxed_in": "r²SCAN", "starting_structure": "a measured one from the Crystallography Open Database"}, "values": {"energy_to_exchange_two_nearby_atoms_eV": 1.47}, "ground_state": {"method": "r²SCAN", "program": "dft", "energy_above_hull_meV_per_atom": 0, "magnetic_order": "none"}, "notes_on_the_results": {"notes": ["The cheapest pair is Al–Cu (3.74 Å), whose exchange takes 1.47 eV.", "The mean distance to the atoms that were nearest to each site goes from 2.26 to 2.28 Å with Cu on Al's site and from 2.31 to 2.29 Å with Al on Cu's site.", "The crystal's gap in r²SCAN is 2.28 eV, and the swap leaves 4.0 electrons in it, about 0.3 eV above the valence band. Further filled levels lie up to about 0.1 eV above the valence band.", "A learned potential (PET-OMat) gave DFT its first guesses, and found no other low minimum by pushing the atoms around this pair, leaving aside any in which it goes back. Also relaxed: Al–Cu (3.72 Å), 0.01 eV higher."]}, "run_times": {"this_property": ["The learned potential PET-OMat, relaxations of a supercell with an antisite pair (64 atoms, 2 defect positions): 15 s on 16 vCPUs (Intel Xeon).", "r²SCAN relaxation in a fixed cell, 3 runs (64 atoms, 9 k-points): from 66 s (3 steps) to 78 s (4 steps) on 16 vCPUs (AMD EPYC), summing to 3.6 min.", "r²SCAN single point, 6 runs (64 atoms): from 36 s (16 k-points) to 2.7 min (9 k-points, spin-polarised) on 16 vCPUs (AMD EPYC), summing to 7.5 min.", "r²SCAN single point, 2 runs (8 atoms): 2 s (72 k-points) and 3 s (128 k-points) on 4 vCPUs (AMD EPYC).", "Together these used 3.0 vCPU-hours.", "Its runs, timed or not, include those on the perfect crystal."]}}